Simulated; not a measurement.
{"series": "surface segregation, as the crystal changes (dopant: B; its sublattice: cation sites; face: (000-1)-2×2 with metal adatoms; cover: none)", "what_changes": "the crystal", "about": "These values are gathered from the members' own records, and the series may have further members that aren't given here. A pair of members is compared in the methods that have both. The methods disagree on it if two put it in opposite orders, each by more than any stated margin, and it's otherwise too close to tell if one is within that margin. Signs are counted likewise. A percentage is null where the mean size is within the margin. Agreement between methods doesn't show that they're right.", "quantities": [{"quantity": "the segregation energy from a deep layer to the lowest site in the outermost layer of the atoms that it replaces, with any cover left in place, in eV", "methods_and_checks": ["Plane-wave PAW DFT on slabs in the DFT code, with no zero-point terms. The structures were relaxed with r²SCAN+rVV10, and any other method is a single point on those. This sort of step missed our check against measurements. Against 6 measured segregation enthalpies on Si(001) and Ge(001), r²SCAN+rVV10 was off by 0.29 eV on average (53% of their mean size), and too low in 4. On the same structures the error was 0.30 eV (53%) in HSE06-D3(BJ), 0.26 eV (47%) in rev-vdW-DF2, 0.28 eV (51%) in RPBE. Of 9 differences over 0.3 eV between those cases, r²SCAN+rVV10 had the right sign in 8, and was off by 0.39 eV (72%) on average. The references are all one laboratory's, from growth that may not have reached equilibrium, and no compound was checked. RPBE has no dispersion term, so can put a state that dispersion binds, as it does a large adsorbed molecule, far too high. The methods' agreement is therefore also counted without it. "], "members": [{"member": "AlN", "r²SCAN+rVV10": -1.63, "HSE06-D3(BJ)": -1.76, "rev-vdW-DF2": -1.32, "RPBE": -1.41, "ωB97M-V": -1.65}, {"member": "GaN", "r²SCAN+rVV10": -0.68, "HSE06-D3(BJ)": -0.87, "rev-vdW-DF2": -0.3, "RPBE": -0.37}], "agreement": {"margin": 0.03, "all methods but RPBE": {"on_each_member's_sign": {"agree": 2, "disagree": 0}, "on_each_pair's_order": {"agree": 1, "disagree": 0}}, "all methods": {"on_each_member's_sign": {"agree": 2, "disagree": 0}, "on_each_pair's_order": {"agree": 1, "disagree": 0}}, "HSE06-D3(BJ) against r²SCAN+rVV10": {"on_each_member's_sign": {"agree": 2, "disagree": 0}, "on_each_pair's_order": {"agree": 1, "disagree": 0}, "mean_difference": -0.16, "mean_absolute_difference_as_percent_of_the_mean_size": 13.9, "mean_absolute_difference_in_changes_between_members_as_percent_of_their_mean_size": 6.3}, "rev-vdW-DF2 against r²SCAN+rVV10": {"on_each_member's_sign": {"agree": 2, "disagree": 0}, "on_each_pair's_order": {"agree": 1, "disagree": 0}, "mean_difference": 0.345, "mean_absolute_difference_as_percent_of_the_mean_size": 29.9, "mean_absolute_difference_in_changes_between_members_as_percent_of_their_mean_size": 7.4}, "RPBE against r²SCAN+rVV10": {"on_each_member's_sign": {"agree": 2, "disagree": 0}, "on_each_pair's_order": {"agree": 1, "disagree": 0}, "mean_difference": 0.265, "mean_absolute_difference_as_percent_of_the_mean_size": 22.9, "mean_absolute_difference_in_changes_between_members_as_percent_of_their_mean_size": 9.5}}}, {"quantity": "the segregation energy from a deep layer to the lowest site in the second outermost layer of the atoms that it replaces, with any cover left in place, in eV", "methods_and_checks": ["Plane-wave PAW DFT on slabs in the DFT code, with no zero-point terms. The structures were relaxed with r²SCAN+rVV10, and any other method is a single point on those. This sort of step missed our check against measurements. Against 6 measured segregation enthalpies on Si(001) and Ge(001), r²SCAN+rVV10 was off by 0.29 eV on average (53% of their mean size), and too low in 4. On the same structures the error was 0.30 eV (53%) in HSE06-D3(BJ), 0.26 eV (47%) in rev-vdW-DF2, 0.28 eV (51%) in RPBE. Of 9 differences over 0.3 eV between those cases, r²SCAN+rVV10 had the right sign in 8, and was off by 0.39 eV (72%) on average. The references are all one laboratory's, from growth that may not have reached equilibrium, and no compound was checked. RPBE has no dispersion term, so can put a state that dispersion binds, as it does a large adsorbed molecule, far too high. The methods' agreement is therefore also counted without it. "], "members": [{"member": "AlN", "r²SCAN+rVV10": -0.94, "HSE06-D3(BJ)": -0.98, "rev-vdW-DF2": -0.84, "RPBE": -0.8, "ωB97M-V": -0.91}, {"member": "GaN", "r²SCAN+rVV10": -0.83, "HSE06-D3(BJ)": -0.92, "rev-vdW-DF2": -0.75, "RPBE": -0.71}], "agreement": {"margin": 0.03, "all methods but RPBE": {"on_each_member's_sign": {"agree": 2, "disagree": 0}, "on_each_pair's_order": {"agree": 1, "disagree": 0}}, "all methods": {"on_each_member's_sign": {"agree": 2, "disagree": 0}, "on_each_pair's_order": {"agree": 1, "disagree": 0}}, "HSE06-D3(BJ) against r²SCAN+rVV10": {"on_each_member's_sign": {"agree": 2, "disagree": 0}, "on_each_pair's_order": {"agree": 1, "disagree": 0}, "mean_difference": -0.065, "mean_absolute_difference_as_percent_of_the_mean_size": 7.3, "mean_absolute_difference_in_changes_between_members_as_percent_of_their_mean_size": 45.5}, "rev-vdW-DF2 against r²SCAN+rVV10": {"on_each_member's_sign": {"agree": 2, "disagree": 0}, "on_each_pair's_order": {"agree": 1, "disagree": 0}, "mean_difference": 0.09, "mean_absolute_difference_as_percent_of_the_mean_size": 10.2, "mean_absolute_difference_in_changes_between_members_as_percent_of_their_mean_size": 18.2}, "RPBE against r²SCAN+rVV10": {"on_each_member's_sign": {"agree": 2, "disagree": 0}, "on_each_pair's_order": {"agree": 1, "disagree": 0}, "mean_difference": 0.13, "mean_absolute_difference_as_percent_of_the_mean_size": 14.7, "mean_absolute_difference_in_changes_between_members_as_percent_of_their_mean_size": 18.2}}}]}